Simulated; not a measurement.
{"formula": "Ag2RuF6", "space_group": "C2/m", "property": "electric field gradients and quadrupole couplings", "method": {"name": "r²SCAN", "program": "dft", "known_error": "In our tests on 74 crystals, none a known magnet or with a U, 83 quadrupole couplings lay typically 10% from the measured ones, but small ones can be far off, and in four salts with nearly degenerate d orbitals Fe's Mössbauer splittings were mostly 1.6 to 3 times too large."}, "notes": ["The gradients are for atoms at rest. Vzz is the tensor's principal value of largest size. A coupling is the size of eQVzz/h, for the isotope's tabulated quadrupole moment Q (Stone, IAEA, INDC(NDS)-0833, 2021). A site's number counts its element's sites in the structure's order.", "The gradients are those of the magnetic state, whose order, uneven filling of the orbitals or slight distortion can give a site a gradient or an asymmetry that the structure's symmetry forbids. Where it makes a site's atoms differ, the largest is given. An NQR line leaves out the hyperfine field of that order, which would split it.", "The remaining notes are on the crystal's structure and ground state.", "r²SCAN can choose the wrong magnetic order, or give one to a crystal that really has none."], "caution": "Some of these results are doubtful; see the notes after them.", "values": {"sites": {"Ag": {"Vzz_1e21_V_per_m2": -4.29, "asymmetry": 0.98}, "Ru": {"Vzz_1e21_V_per_m2": 20.8, "asymmetry": 0.07, "Vzz_axis": "at 13° to its shortest bond (to F)", "isotope": "101Ru", "quadrupole_coupling_size_MHz": 232, "highest_NQR_line_MHz": 69.4}, "F1": {"Vzz_1e21_V_per_m2": 13.6, "asymmetry": 0.16}, "F2": {"Vzz_1e21_V_per_m2": 14.2, "asymmetry": 0.41}}}, "structure": {"cell": {"a": 5.8, "b": 9.318, "c": 4.917, "beta": 94.96}, "sites": [["Ag", "4g", 0, 0.3472, 0], ["Ru", "2c", 0, 0, 0.5], ["F", "4i", 0.2637, 0, 0.2989], ["F", "8j", 0.1436, 0.1479, 0.7407]], "relaxed_in": "r²SCAN", "starting_structure": "a calculated one, made by putting other elements into a structure from the Materials Project or the Crystallography Open Database and relaxing it with the learned potential PET-OMat"}, "ground_state": {"method": "r²SCAN", "program": "dft", "energy_above_hull_meV_per_atom": 0, "magnetic_order": "antiferromagnetic", "kind_of_order_is_decided_in_this_method": false}, "notes_on_the_results": {"notes": ["By Löwdin's projections, Ru's d orbitals hold 5.86 electrons, and dxy + dx²−y² − (dxz + dyz)/2 − dz² is +0.68, with z along the axis of Vzz. These counts move charge from anions to cations, so they compare only between sites with like neighbours, and to about 0.03 electron. A positive imbalance makes Vzz more positive, but uneven p orbitals, which aren't counted, often outweigh it.", "Where the asymmetry is near 1, Vzz's sign and axis say little.", "The remaining notes are on the crystal's structure and ground state.", "The magnetic order is undecided, since the lowest states are too close to rank with confidence.", "The gap depends on the order: in r²SCAN and on the same k-points, another state, with a net moment of 2.0 μB per formula unit, has a gap that is 0.12 eV narrower.", "Without a U, the gap in r²SCAN of a compound with moments on an open d shell can be several times too narrow.", "The ground state leaves out spin–orbit coupling, which is strong on Ru, and can change or remove the moments, and with them the order and any gap."]}, "run_times": {"this_property": ["r²SCAN single point with electric field gradients (18 atoms, 162 k-points, spin-polarised): 47 s on 16 vCPUs (AMD EPYC).", "r²SCAN single point (18 atoms, 162 k-points, spin-polarised): 67 s on 16 vCPUs (AMD EPYC).", "Together these used 30 vCPU-minutes."]}}